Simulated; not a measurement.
{"formula": "Ba2Ag5Au3", "space_group": "Ibam", "property": "Bader charges", "method": {"name": "r²SCAN, with Bader's analysis of the density", "program": "our DFT code", "known_error": "In our tests on over 100 crystals, our DFT code's and VASP's mean charges of an element differed by 0.01 e in the median, and by about 0.3 e at most, in perchlorates, where our DFT code's match a calculation with all the electrons."}, "notes": ["Sites are numbered by element in the order of the structure's list, and are given only where an element's atoms differ by 0.05 e or more.", "A Bader charge is not an oxidation state: in a salt it's usually smaller, and in an alloy it also counts how the atoms share the space.", "Our own script averages the atoms' charges, and gives any maximum of the density on a bond between two like atoms of a non-metal or metalloid to those atoms.", "Electrons between the atoms, as in an electride, count as an atom's unless the density has a maximum there.", "The values leave out spin–orbit coupling."], "structure": {"cell": {"a": 11.384, "b": 13.556, "c": 6.349}, "sites": [["Ba", "8j", 0.2261, 0.3742, 0], ["Ag", "4a", 0, 0, 0.25], ["Ag", "8g", 0, 0.2091, 0.25], ["Ag", "8j", 0.0991, 0.6459, 0], ["Au", "4b", 0.5, 0, 0.25], ["Au", "8j", 0.1643, 0.1099, 0]], "relaxed_in": "r²SCAN", "starting_structure": "a calculated one from the Alexandria database"}, "values": {"mean_charges_e": {"Ba": 1.38, "Ag": -0.14, "Au": -0.69}, "charges_of_unlike_sites_e": {"Ag1": -0.03, "Ag2": -0.15, "Ag3": -0.17, "Au1": -0.6, "Au2": -0.74}, "mean_basin_volumes_Å3": {"Ba": 26.7, "Ag": 21.9, "Au": 27.3}}, "ground_state": {"method": "r²SCAN", "program": "our DFT code", "energy_above_hull_meV_per_atom": 59, "magnetic_order": "none"}, "run_times": {"this_property": ["Our DFT code, r²SCAN single point with Bader charges (20 atoms, 256 k-points): 21 s on 16 vCPUs (AMD EPYC)."]}}